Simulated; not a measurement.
{"formula": "C14H12Br2S3", "space_group": "P2_12_12", "property": "spin–orbit splittings at the band edges", "method": {"name": "r²SCAN with spin–orbit coupling", "program": "dft", "known_error": "In our tests on 11 semiconductors with no atom heavier than tellurium, r²SCAN's split-off energies were typically 5% under the measured ones (in Carrier and Wei, arXiv:cond-mat/0403409), while its gaps are usually too narrow, and its spin splittings have had only one test against measurement (Sakano et al., arXiv:1205.3005)."}, "notes": ["The bands, and so the gap, were made self-consistent with spin–orbit coupling, with no atom moved.", "Coordinates of k are in the reciprocal axes of the conventional cell.", "The remaining notes are on the crystal's structure and ground state.", "In a crystal of molecules, the gap in r²SCAN+rVV10 was typically 35 to 45% narrower than by G₀W₀ in our tests."], "structure": {"cell": {"a": 12.563, "b": 13.028, "c": 4.665}, "sites": [["C", "4c", 0.0854, 0.1635, 0.1629], ["C", "4c", 0.1691, 0.1843, 0.9457], ["C", "4c", 0.1725, 0.7138, 0.4715], ["C", "4c", 0.1772, 0.2758, 0.7916], ["C", "4c", 0.1779, 0.6217, 0.3218], ["C", "4c", 0.2438, 0.1077, 0.8843], ["C", "4c", 0.245, 0.7918, 0.4143], ["H", "4c", 0.0621, 0.2319, 0.2826], ["H", "4c", 0.1115, 0.1047, 0.314], ["H", "4c", 0.1123, 0.7258, 0.6342], ["H", "4c", 0.1212, 0.561, 0.3659], ["H", "4c", 0.2406, 0.8642, 0.5284], ["H", "4c", 0.24, 0.0366, 1.005], ["S", "2a", 0, 0, 0.749], ["S", "4c", 0.0417, 0.8802, 0.0077], ["Br", "4c", 0.0778, 0.3839, 0.8621]], "relaxed_in": "r²SCAN+rVV10", "starting_structure": "a measured one from the Crystallography Open Database"}, "values": {"r²SCAN_gap_without_the_coupling_eV": 3.67, "r²SCAN_gap_with_the_coupling_eV": 3.67, "valence_top_at": "Γ", "conduction_bottom_at": "zone-boundary point k = (0.5, 0.5, 0)", "valence_spin_splitting_meV": 0, "valence_spin_splitting_coefficient_α_eV_Å": "under 0.05", "conduction_spin_splitting_meV": 0}, "ground_state": {"method": "r²SCAN+rVV10", "program": "dft", "energy_above_hull_meV_per_atom": 143, "magnetic_order": "none"}, "notes_on_the_results": {"notes": ["Without the coupling, neither edge is a threefold level that lies clear of the other bands, so no split-off energy is given.", "Spins at the valence edge: the band's two branches lie within 1 meV of each other. Near Γ they have no splitting that is linear in k, or one with a coefficient under 0.05 eV Å. The fit gives about 0.012, which is too small to be resolved here.", "Spins at the conduction edge: the band's two branches lie within 1 meV of each other. At the zone-boundary point k = (0.5, 0.5, 0) the level is fourfold, or nearly, so no one linear coefficient describes it."]}, "run_times": {"this_property": ["r²SCAN single point (62 atoms, 12 k-points): 44 s on 4 vCPUs (Intel Xeon).", "r²SCAN single point (62 atoms, 48 k-points): 42 s on 16 vCPUs (Intel Xeon).", "r²SCAN single point with band energies, 3 runs (62 atoms, 12 k-points): from 31 s (bands at 7 k-points) to 56 s (bands at 34 k-points) on 16 vCPUs (Intel Xeon), summing to 2.1 min.", "r²SCAN+SOC single point with band energies (62 atoms, 12 k-points, with a search for the band edges over many further k-points): 5.5 min on 16 vCPUs (Intel Xeon).", "Together these used 2.3 vCPU-hours."]}}